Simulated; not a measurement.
{"formula": "U2Co3Al", "space_group": "P6_3/mmc", "property": "magnetic ground state among collinear orders", "method": {"name": "r²SCAN", "program": "dft", "known_error": "On compounds of Ce, Yb and the actinides in our tests, it told rightly whether a magnet has a net moment or is an antiferromagnet in 29 of 41, and gave moments to 30 of 43 that have no magnetic order."}, "notes": ["The moments are spins alone, and a site's is that within a sphere whose radius is about 0.4 of its atom's shortest bond.", "The values with spin–orbit coupling rest on a further run, with no atom moved and the spins started along c. All the others leave it out.", "r²SCAN puts the magnetic metals Cr, Fe and Co too low in energy beside many of their compounds, so one that has been made can seem unstable, most of all where that element is among its competing phases.", "A partly filled 5f shell has several states in r²SCAN, and a calculation can end in one that is up to 0.1 eV per atom above the lowest, with another gap and another ranking of the magnetic orders. In our tests, r²SCAN's volumes for metals with moments on uranium ran from 4% too small to 7% too large.", "The moments on uranium are the spins alone, without the orbital moment, which opposes the spin and is usually as large or larger. The real moments on uranium, and their order, may be quite different, and in many such metals they vanish.", "DFT can miss strong correlation in the 5f bands of uranium, so the real states at the Fermi level may be quite different.", "r²SCAN can give a metal moments that are too large, or that the real one lacks, and can choose the wrong order."], "caution": "Some of these results are doubtful; see the notes after them.", "values": {"magnetic_order": "antiferromagnetic", "kind_of_order_is_decided_in_this_method": true, "net_moment_μB_per_formula_unit": 0.0, "site_moments_μB": {"U": [1.21, -1.21], "Co": [0.44, -0.44, 0.31, -0.31]}, "with_spin_orbit": {"sizes_of_spin_moments_μB": {"U": 1.03, "Co": 0.36}}, "without_it_on_the_same_k_points": {"sizes_of_spin_moments_μB": {"U": 1.22, "Co": 0.41}}, "list_of_orders": [{"order": "the ground state's order (spins opposed in none of the U–U pairs at 2.62 Å, 2/3 of the Co–Co pairs at 2.69 Å, all of the Co–U pairs at 2.82 Å and 2/3 at 2.91 Å)", "energy_meV_per_magnetic_atom": -7.9}, {"order": "parallel spins (0.2 μB on Co)", "energy_meV_per_magnetic_atom": 0}, {"order": "spins opposed in none of the U–U pairs at 2.62 Å, 2/3 of the Co–Co pairs at 2.69 Å, all of the Co–U pairs at 2.82 Å and 1/3 at 2.91 Å", "energy_meV_per_magnetic_atom": 3.0}]}, "structure": {"cell": {"a": 5.203, "c": 7.462}, "sites": [["U", "4f", "1/3", "2/3", 0.073], ["Co", "6h", 0.828, 0.656, 0.25], ["Al", "2a", 0, 0, 0]], "relaxed_in": "r²SCAN", "starting_structure": "a calculated one from the Materials Project"}, "ground_state": {"method": "r²SCAN", "program": "dft", "energy_above_hull_meV_per_atom": 51}, "notes_on_the_results": {"notes": ["By their coarse meshes of k-points, the list's energies can be several meV off.", "Spins are parallel out to 2.64 Å, and opposed in 1/3 of the U–U pairs at 3.20 Å. The spins form (100) layers 1.5 to 3.0 Å apart, two up and two down.", "This is the lowest state found from 11 collinear starts. The list's distances and energies, per U, are from rougher runs with fewer k-points, on the structure relaxed from parallel spins. With the two compared states relaxed and with the full k-points, this state lies 9.4 meV per U below parallel spins. The list leaves out further states, from +3.2 up."]}}